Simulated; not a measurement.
{"material": "SnP₃ on 4H-SiC(0001)", "family": "contacts to silicon carbide", "design": {"semiconductor": "4H-SiC", "face": "(0001)", "contact": "SnP3"}, "name": "SnP₃ on 4H-SiC(0001)", "semiconductor": "4H-SiC", "semiconductor_face": "(0001)", "contact": "SnP3", "contact_structure": "relaxed from COD 1527463", "contact_space_group": "R-3m", "spin": "none, so any magnetic order is left out", "terminating_element": null, "segregated_element": null, "method": "Periodic cells of alternating semiconductor and contact, each with two interfaces and its own orientation of the contact, which takes the strain. The learned potential PET-MAD chose each cell's endings and arrangement. Our DFT code then relaxed all but the semiconductor's middle in r²SCAN (PAW, 480 eV). A barrier joins r²SCAN's Fermi level to the bulk's HSE06 band edges through the electrostatic potential in that middle, with spin–orbit coupling in the valence edge. It is the named face's, and the interface energy is the mean of that face's and the opposite one's. The interface energy is against the bulk semiconductor and the strained contact, whose strain energy is the learned potential's, at the chemical potentials given, which are in the middle of any range that is left free, and against the pure element for any added atoms. That with no reservoir has each cell at the potentials that favour it least, of those that the two crystals allow. A relaxation has settled once its forces are under 0.12 eV/Å and the next step promises under 0.03 eV, or once they are under 0.35 eV/Å and two steps have gained under 0.03 eV.", "check_against_measurements": {"summary": "This method failed its comparison with measurements on such contacts. Against 8 published barriers of cleanly laid or reacted contacts on bare 6H-SiC, it was 0.39 eV off (root mean square), and 0.18 eV too high on average. Seven more, on oxygen-covered 3C-SiC, were 0.71 eV too low. Over all 15, the difference between two contacts was 0.51 eV off, which is worse than the 0.41 eV of predicting none, and had the right sign in only 12 of 23 pairs that differ by 0.2 eV or more. Most compounds, and interface energies, are unchecked. The calculated gaps are 0.11 to 0.14 eV under the measured ones in Hara's thesis (Kyoto University). So these values are this method's, and aren't known to be a real contact's.", "properties": {}}, "notes": ["with one cell, the barrier is that of the arrangement found, and another search could give a different one", "on this polar face the barrier is rough, as the potential's slope in the semiconductor's middle is followed in a straight line to the face", "every interface is clean and at 0 K; the search lets the outer 3 to 4 Å of each crystal mix, which for a reactive metal can take up most or all of the contact, as that may be only 11 Å thick", "the search is short and can miss the lowest arrangement, and the barriers have no image lowering or band bending", "the k-mesh is shifted to leave out the zone's centre, so states at a band's very edge aren't sampled; a negative barrier means that the Fermi level lies in the band, and its size is rough", "VASP supplied the band edges' small steps from the k-mesh to the true extrema, and the spin–orbit shift", "the search could add or remove outer atoms, so the element that meets the contact needn't be the one that usually ends this face"], "electron_barrier_eV": 0.61, "hole_barrier_eV": 2.52, "hse06_band_gap_eV": 3.14, "interface_energy_J_per_m2": 1.39, "interface_energy_with_no_reservoir_J_per_m2": 1.74, "values_are": "means over the cells", "cells_without_a_result": 0, "barrier_standard_error_eV": 0.27, "barrier_standard_error_is": "from the 0.27 eV by which such a contact's cells usually scatter", "chemical_potentials_against_the_elements_eV": {"Si": -0.36, "C": -0.36, "Sn": -0.11, "P": -0.04}, "cells": [{"contact_face": "(11-23)", "contact_strains_percent": [4.7, -5.3], "area_angstrom2": 65.5, "formula": "C72P36Si80Sn12", "electron_barrier_eV": 0.61, "hole_barrier_eV": 2.52, "interface_energy_J_per_m2": 1.39, "rough_electron_barrier_at_the_opposite_face_eV": 0.47, "k_mesh": [6, 2, 1], "largest_force_eV_per_angstrom": 0.116, "relaxation_settled": true, "thickest_mixed_layer_angstrom": 0.0, "contact_atoms": 48, "contact_atoms_over_3.6_angstrom_from_the_semiconductors": 34, "structure_from_the_learned_potential": {"lattice_angstrom": [[0.0, 5.327, 0.0], [-12.303, 0.0, 0.0], [0.634, -2.632, 40.836]], "species": ["P", "P", "Sn", "P", "P", "P", "P", "Sn", "Sn", "P", "P", "P", "P", "P", "Si", "Si", "Si", "Si", "Si", "Si", "Si", "Si", "C", "C", "C", "C", "C", "C", "C", "C", "Si", "Si", "Si", "Si", "Si", "Si", "Si", "Si", "C", "C", "C", "C", "C", "C", "C", "C", "Si", "Si", "Si", "Si", "Si", "Si", "Si", "Si", "C", "C", "C", "C", "C", "C", "C", "C", "Si", "Si", "Si", "Si", "Si", "Si", "Si", "Si", "C", "C", "C", "C", "C", "C", "C", "C", "Si", "Si", "Si", "Si", "Si", "Si", "Si", "Si", "C", "C", "C", "C", "C", "C", "C", "C", "Si", "Si", "Si", "Si", "Si", "Si", "Si", "Si", "C", "C", "C", "C", "C", "C", "C", "C", "Si", "Si", "Si", "Si", "Si", "Si", "Si", "Si", "C", "C", "C", "C", "C", "C", "C", "C", "Si", "Si", "Si", "Si", "Si", "Si", "Si", "Si", "C", "C", "C", "C", "C", "C", "C", "C", "Si", "Si", "Si", "Si", "Si", "Si", "Si", "Si", "C", "C", "C", "C", "C", "C", "C", "C", "Si", "Si", "Si", "Si", "Si", "Si", "Si", "Si", "P", "P", "P", "P", "P", "P", "P", "Sn", "Sn", "Sn", "Sn", "P", "P", "P", "P", "P", "Sn", "P", "P", "Sn", "P", "P", "P", "P", "Sn", "P", "P", "Sn", "P", "P", "P", "P", "Sn", "P"], "cartesian_positions_angstrom": [[-0.986, 5.096, -17.764], [-7.525, 5.179, -17.853], [-1.661, 2.377, -17.198], [-7.326, 3.001, -17.502], [-11.164, 2.793, -16.784], [-11.347, 4.978, -16.721], [-5.238, 2.833, -16.741], [-4.354, 0.13, -15.967], [-8.923, 1.98, -15.599], [-6.428, 0.089, -14.253], [-6.272, 2.223, -13.698], [-0.081, 1.637, -13.546], [-2.922, 3.724, -13.466], [-9.254, 3.716, -13.416], [-11.121, 3.064, -12.328], [-1.826, 2.2, -12.276], [-8.0, 2.267, -12.275], [-4.722, 3.019, -12.268], [-5.54, 5.178, -12.241], [-3.226, 0.254, -12.172], [-11.757, 5.32, -12.175], [-9.398, 0.297, -12.168], [-10.803, 2.691, -10.44], [-7.712, 2.643, -10.439], [-6.129, 0.004, -10.433], [-1.555, 2.626, -10.428], [-4.603, 2.656, -10.397], [-12.271, 0.022, -10.365], [-9.215, 5.318, -10.326], [-3.068, 5.31, -10.32], [-7.67, 4.431, -9.819], [-1.516, 4.422, -9.81], [-6.157, 1.769, -9.802], [-0.01, 1.783, -9.765], [-9.254, 1.787, -9.756], [-3.082, 1.764, -9.726], [-4.603, 4.428, -9.722], [-10.753, 4.441, -9.708], [-7.676, 4.429, -7.91], [-6.156, 1.772, -7.905], [-1.529, 4.426, -7.901], [-0.003, 1.78, -7.879], [-9.241, 1.786, -7.878], [-3.082, 1.777, -7.858], [-4.617, 4.434, -7.854], [-10.763, 4.435, -7.844], [-7.692, 0.881, -7.263], [-1.537, 0.878, -7.247], [-6.154, 3.543, -7.244], [-3.069, 3.552, -7.233], [-4.622, 0.888, -7.236], [-9.216, 3.556, -7.237], [-10.77, 0.891, -7.233], [-12.305, 3.549, -7.231], [-12.304, 3.55, -5.345], [-1.536, 0.884, -5.355], [-9.222, 3.552, -5.349], [-10.766, 0.89, -5.347], [-6.153, 3.547, -5.353], [-7.69, 0.885, -5.364], [-3.072, 3.553, -5.346], [-4.618, 0.888, -5.349], [-10.764, 4.439, -4.722], [-12.304, 1.775, -4.72], [-7.688, 4.439, -4.723], [-9.225, 1.775, -4.724], [-4.615, 4.438, -4.723], [-6.155, 1.774, -4.723], [-1.537, 4.439, -4.718], [-3.075, 1.774, -4.724], [-10.765, 4.44, -2.836], [-12.303, 1.776, -2.836], [-7.69, 4.44, -2.836], [-9.227, 1.776, -2.836], [-4.614, 4.44, -2.836], [-6.152, 1.776, -2.836], [-1.538, 4.44, -2.836], [-3.076, 1.776, -2.836], [-9.227, 5.327, -2.205], [-10.765, 2.664, -2.205], [-6.152, 5.327, -2.205], [-7.69, 2.664, -2.205], [-3.076, 5.327, -2.205], [-4.614, 2.664, -2.205], [0.0, 0.0, -2.205], [-1.538, 2.664, -2.205], [-9.227, 5.327, -0.312], [-10.765, 2.664, -0.312], [-6.152, 5.327, -0.312], [-7.69, 2.664, -0.312], [-3.076, 5.327, -0.312], [-4.614, 2.664, -0.312], [0.0, 0.0, -0.312], [-1.538, 2.664, -0.312], [-10.765, 4.44, 0.312], [-12.303, 1.776, 0.312], [-7.69, 4.44, 0.312], [-9.227, 1.776, 0.312], [-4.614, 4.44, 0.312], [-6.152, 1.776, 0.312], [-1.538, 4.44, 0.312], [-3.076, 1.776, 0.312], [-10.765, 4.44, 2.199], [-12.303, 1.776, 2.199], [-7.69, 4.44, 2.199], [-9.227, 1.776, 2.199], [-4.614, 4.44, 2.199], [-6.152, 1.776, 2.199], [-1.538, 4.44, 2.199], [-3.076, 1.776, 2.199], [-12.303, 3.552, 2.83], [-1.538, 0.888, 2.83], [-9.227, 3.552, 2.83], [-10.765, 0.888, 2.83], [-6.152, 3.552, 2.83], [-7.69, 0.888, 2.83], [-3.076, 3.552, 2.83], [-4.614, 0.888, 2.83], [-12.3, 3.552, 4.729], [-1.535, 0.891, 4.726], [-9.226, 3.552, 4.735], [-10.762, 0.886, 4.73], [-6.153, 3.552, 4.733], [-7.689, 0.889, 4.736], [-3.08, 3.555, 4.727], [-4.614, 0.889, 4.729], [-10.764, 4.438, 5.351], [-12.296, 1.775, 5.344], [-7.688, 4.441, 5.354], [-9.229, 1.776, 5.352], [-4.618, 4.441, 5.348], [-6.15, 1.776, 5.351], [-1.538, 4.442, 5.332], [-3.076, 1.778, 5.337], [-1.541, 4.443, 7.22], [-3.074, 1.778, 7.23], [-12.288, 1.774, 7.244], [-9.231, 1.774, 7.254], [-4.62, 4.444, 7.251], [-10.767, 4.438, 7.256], [-6.146, 1.781, 7.256], [-7.689, 4.442, 7.258], [-1.53, 2.667, 7.823], [-3.074, 5.329, 7.846], [-0.012, 5.32, 7.858], [-4.602, 2.669, 7.871], [-7.694, 2.66, 7.87], [-9.23, 5.327, 7.878], [-6.155, 0.011, 7.884], [-10.757, 2.67, 7.886], [-1.517, 2.662, 9.704], [-3.074, 5.327, 9.749], [-0.043, 5.314, 9.774], [-7.7, 2.655, 9.768], [-9.236, 5.325, 9.788], [-4.573, 2.675, 9.797], [-6.165, 0.034, 9.816], [-10.757, 2.683, 9.832], [-0.008, 1.78, 10.33], [-3.009, 1.762, 10.355], [-4.611, 4.479, 10.381], [-1.582, 4.388, 10.391], [-7.698, 4.425, 10.392], [-10.792, 4.485, 10.408], [-6.142, 1.837, 10.398], [-9.222, 1.757, 10.441], [-0.165, 1.512, 12.577], [-2.484, 1.721, 12.597], [-7.753, 3.92, 12.577], [-10.935, 5.117, 12.634], [-6.123, 2.4, 12.631], [-1.988, 3.882, 12.662], [-9.538, 1.581, 12.71], [-4.565, 4.556, 13.004], [-7.53, 0.657, 14.128], [-12.048, 3.33, 14.577], [-3.456, 4.858, 15.782], [-9.368, 4.95, 16.168], [-3.231, 2.262, 16.234], [-9.668, 2.76, 16.111], [-7.493, 5.132, 17.334], [-1.174, 2.147, 16.994], [-6.918, 2.415, 16.784], [-1.05, -0.05, 17.272], [-4.452, 2.15, 18.075], [-10.927, 5.124, 18.438], [-4.371, -0.062, 18.335], [-10.371, 2.468, 18.202], [-2.282, -0.203, 19.149], [-8.396, 2.297, 19.259], [-2.119, 2.532, 19.655], [-8.207, 0.065, 19.405], [-12.081, 2.266, 20.944], [-5.824, -0.151, 20.667], [-11.884, 0.038, 20.996], [-5.673, 2.588, 21.106], [-9.867, -0.077, 21.95], [-3.587, 2.446, 21.9], [-9.295, 2.64, 21.843], [-3.488, 0.252, 22.186]]}, "structure_relaxed_in_r2scan": {"lattice_angstrom": [[0.0, 5.327, 0.0], [-12.303, 0.0, 0.0], [0.685, -2.659, 40.967]], "species": ["P", "P", "Sn", "P", "P", "P", "P", "Sn", "Sn", "P", "P", "P", "P", "P", "Si", "Si", "Si", "Si", "Si", "Si", "Si", "Si", "C", "C", "C", "C", "C", "C", "C", "C", "Si", "Si", "Si", "Si", "Si", "Si", "Si", "Si", "C", "C", "C", "C", "C", "C", "C", "C", "Si", "Si", "Si", "Si", "Si", "Si", "Si", "Si", "C", "C", "C", "C", "C", "C", "C", "C", "Si", "Si", "Si", "Si", "Si", "Si", "Si", "Si", "C", "C", "C", "C", "C", "C", "C", "C", "Si", "Si", "Si", "Si", "Si", "Si", "Si", "Si", "C", "C", "C", "C", "C", "C", "C", "C", "Si", "Si", "Si", "Si", "Si", "Si", "Si", "Si", "C", "C", "C", "C", "C", "C", "C", "C", "Si", "Si", "Si", "Si", "Si", "Si", "Si", "Si", "C", "C", "C", "C", "C", "C", "C", "C", "Si", "Si", "Si", "Si", "Si", "Si", "Si", "Si", "C", "C", "C", "C", "C", "C", "C", "C", "Si", "Si", "Si", "Si", "Si", "Si", "Si", "Si", "C", "C", "C", "C", "C", "C", "C", "C", "Si", "Si", "Si", "Si", "Si", "Si", "Si", "Si", "P", "P", "P", "P", "P", "P", "P", "Sn", "Sn", "Sn", "Sn", "P", "P", "P", "P", "P", "Sn", "P", "P", "Sn", "P", "P", "P", "P", "Sn", "P", "P", "Sn", "P", "P", "P", "P", "Sn", "P"], "cartesian_positions_angstrom": [[-1.036, 5.15, -17.739], [-7.607, 5.203, -17.889], [-1.759, 2.429, -17.015], [-7.351, 3.027, -17.538], [-11.19, 2.823, -16.838], [-11.393, 5.01, -16.711], [-5.279, 2.819, -16.739], [-4.352, 0.103, -15.963], [-8.961, 1.911, -15.724], [-6.428, 0.123, -14.229], [-6.266, 2.248, -13.711], [-0.073, 1.637, -13.528], [-2.911, 3.727, -13.446], [-9.249, 3.716, -13.435], [-11.104, 3.067, -12.337], [-1.816, 2.211, -12.268], [-7.986, 2.28, -12.296], [-4.711, 2.982, -12.27], [-5.518, 5.139, -12.252], [-3.209, 0.257, -12.168], [-11.739, 5.321, -12.172], [-9.371, 0.278, -12.175], [-10.796, 2.698, -10.438], [-7.711, 2.643, -10.445], [-6.122, 0.003, -10.442], [-1.553, 2.626, -10.42], [-4.599, 2.651, -10.386], [-12.266, 0.026, -10.361], [-9.213, 5.324, -10.319], [-3.063, 5.312, -10.309], [-7.666, 4.432, -9.824], [-1.515, 4.424, -9.804], [-6.155, 1.766, -9.809], [-0.005, 1.788, -9.766], [-9.25, 1.789, -9.759], [-3.081, 1.761, -9.718], [-4.601, 4.424, -9.723], [-10.75, 4.445, -9.706], [-7.674, 4.428, -7.908], [-6.153, 1.773, -7.905], [-1.524, 4.427, -7.894], [0.001, 1.782, -7.876], [-9.238, 1.786, -7.877], [-3.078, 1.778, -7.85], [-4.614, 4.433, -7.852], [-10.761, 4.435, -7.841], [-7.688, 0.881, -7.267], [-1.533, 0.879, -7.246], [-6.153, 3.543, -7.245], [-3.065, 3.554, -7.233], [-4.621, 0.888, -7.238], [-9.214, 3.555, -7.239], [-10.768, 0.893, -7.235], [-12.303, 3.548, -7.229], [-12.303, 3.55, -5.342], [-1.535, 0.884, -5.352], [-9.221, 3.552, -5.348], [-10.765, 0.89, -5.346], [-6.153, 3.547, -5.351], [-7.689, 0.884, -5.364], [-3.071, 3.554, -5.344], [-4.617, 0.888, -5.348], [-10.762, 4.439, -4.722], [-12.303, 1.775, -4.72], [-7.687, 4.439, -4.724], [-9.224, 1.775, -4.725], [-4.614, 4.438, -4.724], [-6.154, 1.774, -4.724], [-1.536, 4.439, -4.718], [-3.075, 1.775, -4.724], [-10.765, 4.44, -2.836], [-12.303, 1.776, -2.836], [-7.69, 4.44, -2.836], [-9.227, 1.776, -2.836], [-4.614, 4.44, -2.836], [-6.152, 1.776, -2.836], [-1.538, 4.44, -2.836], [-3.076, 1.776, -2.836], [-9.227, 5.327, -2.205], [-10.765, 2.664, -2.205], [-6.152, 5.327, -2.205], [-7.69, 2.664, -2.205], [-3.076, 5.327, -2.205], [-4.614, 2.664, -2.205], [0.0, 0.0, -2.205], [-1.538, 2.664, -2.205], [-9.227, 5.327, -0.312], [-10.765, 2.664, -0.312], [-6.152, 5.327, -0.312], [-7.69, 2.664, -0.312], [-3.076, 5.327, -0.312], [-4.614, 2.664, -0.312], [0.0, 0.0, -0.312], [-1.538, 2.664, -0.312], [-10.765, 4.44, 0.312], [-12.303, 1.776, 0.312], [-7.69, 4.44, 0.312], [-9.227, 1.776, 0.312], [-4.614, 4.44, 0.312], [-6.152, 1.776, 0.312], [-1.538, 4.44, 0.312], [-3.076, 1.776, 0.312], [-10.765, 4.44, 2.199], [-12.303, 1.776, 2.199], [-7.69, 4.44, 2.199], [-9.227, 1.776, 2.199], [-4.614, 4.44, 2.199], [-6.152, 1.776, 2.199], [-1.538, 4.44, 2.199], [-3.076, 1.776, 2.199], [-12.303, 3.552, 2.83], [-1.538, 0.888, 2.83], [-9.227, 3.552, 2.83], [-10.765, 0.888, 2.83], [-6.152, 3.552, 2.83], [-7.69, 0.888, 2.83], [-3.076, 3.552, 2.83], [-4.614, 0.888, 2.83], [-12.304, 3.55, 4.722], [-1.538, 0.891, 4.72], [-9.231, 3.55, 4.727], [-10.766, 0.885, 4.723], [-6.157, 3.551, 4.724], [-7.692, 0.888, 4.728], [-3.081, 3.554, 4.72], [-4.618, 0.887, 4.722], [-10.769, 4.438, 5.35], [-12.3, 1.774, 5.344], [-7.694, 4.44, 5.351], [-9.233, 1.774, 5.35], [-4.621, 4.44, 5.346], [-6.153, 1.776, 5.349], [-1.541, 4.442, 5.334], [-3.08, 1.776, 5.336], [-1.548, 4.439, 7.215], [-3.078, 1.776, 7.218], [-12.297, 1.773, 7.234], [-9.24, 1.773, 7.242], [-4.626, 4.442, 7.239], [-10.776, 4.438, 7.246], [-6.152, 1.781, 7.242], [-7.696, 4.44, 7.243], [-1.537, 2.662, 7.829], [-3.083, 5.329, 7.847], [-0.021, 5.322, 7.862], [-4.604, 2.666, 7.867], [-7.702, 2.658, 7.862], [-9.237, 5.324, 7.872], [-6.163, 0.009, 7.878], [-10.767, 2.669, 7.887], [-1.527, 2.654, 9.697], [-3.084, 5.329, 9.736], [-0.051, 5.32, 9.769], [-7.711, 2.654, 9.748], [-9.246, 5.321, 9.767], [-4.585, 2.67, 9.779], [-6.175, 0.025, 9.796], [-10.769, 2.677, 9.823], [-0.019, 1.779, 10.364], [-3.023, 1.76, 10.362], [-4.62, 4.471, 10.39], [-1.596, 4.386, 10.378], [-7.709, 4.424, 10.387], [-10.801, 4.487, 10.411], [-6.154, 1.83, 10.382], [-9.235, 1.749, 10.437], [-0.145, 1.512, 12.625], [-2.487, 1.752, 12.607], [-7.785, 3.893, 12.565], [-10.936, 5.091, 12.654], [-6.156, 2.379, 12.603], [-1.978, 3.903, 12.63], [-9.563, 1.518, 12.696], [-4.588, 4.486, 13.015], [-7.496, 0.612, 14.135], [-12.077, 3.319, 14.907], [-3.249, 4.858, 15.746], [-9.366, 4.965, 16.219], [-3.21, 2.31, 16.375], [-9.695, 2.759, 16.219], [-7.487, 5.187, 17.364], [-1.154, 2.131, 17.117], [-6.813, 2.401, 16.67], [-0.981, -0.069, 17.408], [-4.436, 2.126, 18.168], [-10.873, 5.208, 18.559], [-4.305, -0.087, 18.382], [-10.332, 2.538, 18.33], [-2.252, -0.232, 19.227], [-8.363, 2.373, 19.365], [-2.127, 2.512, 19.806], [-8.165, 0.168, 19.443], [-12.095, 2.261, 21.104], [-5.765, -0.134, 20.703], [-11.862, 0.045, 21.051], [-5.642, 2.603, 21.27], [-9.878, -0.071, 22.029], [-3.582, 2.459, 22.08], [-9.311, 2.648, 21.89], [-3.414, 0.261, 22.355]]}}], "notes_on_the_results": {"notes": ["the search could add or remove atoms at the chemical potentials given, as if from a reservoir, and the interface energy includes what that gained; had the two crystals been their only source, with pure elements left over, the same cells would give 1.74 J/m², or less if those elements reacted in turn"]}, "run_times": ["structure search with the learned potential PET-MAD (200 atoms): 1,077 s on 16 vCPUs (AMD EPYC).", "r²SCAN relaxation in our DFT code (200 atoms): 678 s on 16 vCPUs (AMD EPYC).", "r²SCAN single point in our DFT code (200 atoms): 598 s on 16 vCPUs (AMD EPYC)."]}